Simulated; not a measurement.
{"formula": "MgCdZn2Se4", "space_group": "I-42m", "property": "lattice thermal conductivity", "of": {"temperature_K": 600}, "method": {"name": "the phonons' Boltzmann equation with three-phonon, four-phonon and isotope scattering, and wave-like tunnelling between branches, on forces from r²SCAN+rVV10", "program": "The DFT code, phono3py 4.13 and FourPhonon 1.3, with our own scripts for the force constants", "known_error": "In our tests near 300 K, some in PBEsol, crystals that were too anharmonic for this method or had imaginary modes came out at 0.3 to 4 times the measured value."}, "notes": ["Mg and Cd are ordered here on sites with like surroundings, over which a real sample may mix them at random. The conductivity is the ordered model's. Scattering by disorder is left out, so the disordered alloy's may be several times lower, above all where it mixes unlike masses.", "Wavevectors q are in the reciprocal axes of the conventional cell.", "The remaining notes are on the crystal's structure and ground state.", "The gap in r²SCAN+rVV10 is typically 20 to 30% too narrow, by our tests."], "caution": "Some of these results are doubtful; see the notes after them.", "structure": {"cell": {"a": 5.795, "c": 11.774}, "sites": [["Mg", "2a", 0, 0, 0], ["Cd", "2b", 0, 0, 0.5], ["Zn", "4d", 0, 0.5, 0.25], ["Se", "8i", 0.2438, 0.2438, 0.1343]], "relaxed_in": "r²SCAN+rVV10", "starting_structure": "a calculated one from the Alexandria database"}, "values": {"conductivity_W_per_m_K": null}, "ground_state": {"method": "r²SCAN+rVV10", "program": "dft", "energy_above_hull_meV_per_atom": 22, "magnetic_order": "none"}, "notes_on_the_results": {"notes": ["The conductivity isn't settled, since in displacements as large as thermal motion's at 600 K the cubic forces are 31.1% of the harmonic ones, and we trust force constants of the lattice at rest only up to 30%. Its phonons' widths are on average 3.0% of their frequencies. The fitted force constants give no imaginary phonon.", "The solution itself came to 3.12 W/(m K), as a mean over directions. That and the figures below may be far off, and count as no values. In our tests, crystals that were too anharmonic mostly came out at 0.4 to 0.9 times their measured conductivities, but CuI at 4 times. The force constants were fitted to the forces in 140 randomly displaced supercells, with Born charges found by perturbation theory with r²SCAN.", "By direction, the solution came to 3.19 W/(m K) in the plane of a and b, and 2.96 along c.", "The heat capacity is 1.65 MJ/(m³ K). In displacements as large as classical thermal motion's, the cubic forces are 31% of the harmonic ones. The strongest bonds set that figure, which says little of a loosely held atom. Over all the modes, most of which carry little heat, the phonons' widths are on average 3.0% of their frequencies, and would be 1.5% without four-phonon scattering. Four-phonon collisions make 27% of the scattering of those that carry the heat.", "Half of the heat is carried by phonons below 32 cm⁻¹, and nine tenths below 96, in a spectrum that reaches 329 and whose widest gap runs from 229 to 285. Half is carried by free paths of over 52 nm, in modes that hold 0.73% of the heat capacity. Half is carried by phonons that are faster than 2.0 km/s, and half by those that live longer than 23 ps. These medians follow whichever modes still carry the heat, so more scattering can raise them.", "By frequency, in steps of 20 cm⁻¹ from zero, the shares of the heat are 17, 43, 18, 8, 5, 4 and 1%, with 4% above 140. By branch, counted from the lowest at each wavevector, the first 6 carry 29, 25, 22, 2, 3 and 2%, and the other 18 together 16%.", "These are the 8 modes with the largest shares of the heat on this mesh of 1,210 wavevectors, each with its number of equivalent wavevectors, its frequency, speed and lifetime, and their joint share: branch 3 at q = (1/11, 0, 0), ×4, 20 cm⁻¹, 3.9 km/s, 74 ps, 4.5%; branch 3 at q = (1/11, 0, 1/5), ×8, 32 cm⁻¹, 4.0 km/s, 38 ps, 4.5%; branch 2 at q = (1/11, 0, 0), ×4, 12 cm⁻¹, 2.3 km/s, 160 ps, 3.4%; branch 1 at q = (1/11, 0, 0), ×4, 12 cm⁻¹, 2.2 km/s, 150 ps, 3.1%; branch 3 at q = (1/11, 1/11, 0), ×4, 31 cm⁻¹, 4.1 km/s, 51 ps, 3.1%; branch 3 at q = (0, 0, 1/5), ×2, 23 cm⁻¹, 4.0 km/s, 66 ps, 2.4%; branch 3 at q = (1/11, 1/11, 1/5), ×8, 42 cm⁻¹, 4.0 km/s, 20 ps, 2.1%; branch 1 at q = (1/11, 0, 1/5), ×8, 13 cm⁻¹, 1.6 km/s, 100 ps, 2.1%. The modes nearest Γ also stand for the longer waves that the mesh misses, so their shares, and those of the lowest frequencies, depend on the mesh. The four-phonon rates are sampled at random, so the lifetime and share of a mode that is scattered mostly that way can be far off.", "It would be 41% higher without four-phonon scattering, 1% higher with one isotope of each element, and 1% lower by relaxation times, which treat every collision as resisting the flow. Tunnelling between modes gives 5% of it, or 0.15 W/(m K), which is left out of the shares of the heat above. Our own correction for the longest sound waves, which phono3py's mesh samples poorly, gives 13% of the conductivity. In grains of 100 nm, whose walls scatter every phonon, it is 1.95 W/(m K), or 62% as much. Of the heat in those grains, tunnelling aside, half is carried below 42 cm⁻¹ and nine tenths below 117, and the lowest three branches carry 62%. With the bulk crystal's tunnelling, the conductivity within such a grain is 2.05 W/(m K) along a, 2.05 along b and 1.74 along c. Tunnelling isn't calculated again for the mean values without four-phonon scattering, with one isotope of each element and in grains, but is held at 0.15 W/(m K).", "By the fitted force constants, the lowest optical mode at Γ is 58 cm⁻¹, moving the atoms mostly perpendicular to c, with 37% of its kinetic energy on Cd, 35% on Se and 27% on Zn; and the lowest mode of the waves that double the cell, at q = (1/2, 1/2, 0), is 43 cm⁻¹, with 48% of its kinetic energy on Cd, 37% on Se and 14% on Zn.", "A separate calculation of its harmonic spectrum, by frozen waves, found no imaginary mode at its own wavevectors."]}, "run_times": {"this_property": ["Drawing of randomly displaced supercells: 1 s on 4 vCPUs (AMD EPYC).", "r²SCAN+rVV10 single point, 116 runs: from 8 s (32 atoms, 2×2×2 k-mesh) to 37 s (40 atoms, 9 k-points) on 16 vCPUs, summing to 28 min.", "r²SCAN+rVV10 single point, 28 runs (24 atoms): from 15 s (9 k-points) to 46 s (12 k-points) on 4 vCPUs (AMD EPYC), summing to 13 min.", "r²SCAN DFPT permittivity and Born charges with their ground state (8 atoms, 75 k-points, further k-points of its own for the field's response): 64 s on 4 vCPUs (AMD EPYC).", "phono3py and FourPhonon, phonon Boltzmann transport with three-phonon scattering and randomly sampled four-phonon processes, after a fit of force constants to given forces (8 atoms, 1,210 three-phonon q-points): 2.0 min on 16 vCPUs (Intel Xeon).", "Together these used 8.9 vCPU-hours."]}}